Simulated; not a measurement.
{"reaction": "Sc(acnac)3 → Sc(acnac)2 + acnac", "what": "Loss of acnac from tris(4-methylamino-3-penten-2-onato)scandium as a radical, in the gas", "ligands": {"acnac": "4-methylamino-3-penten-2-onato"}, "about": "Each species is calculated as one uncharged molecule in vacuum, in its lowest form found, whatever its form in a real solid, liquid or vapour. Molecules are chosen to fill series, and some have never been made.", "series": ["Loss of acnac from M(acnac)3 as a radical, in the gas", "Loss of X from ScX3 as a radical, in the gas"], "method": {"program": "The DFT code, in Gaussian basis sets, with all electrons and scalar relativity (X2C).", "structures": "Shapes, conformers and spins were searched with the learned potential OrbMol-v2. The lowest few of each spin were then relaxed in PBE0-D3(BJ), which also gave the harmonic vibrations. That used x2c-TZVPPall on C and H, and the energies' basis on other atoms.", "energies": "Single points on those structures, each with a search for lower electronic states, in x2c-TZVPPall (quadruple zeta from K on) with added diffuse functions, and with no counterpoise correction. Open shells are unrestricted, and so is a singlet where that lowers it. Each species has the spin that is lowest in ωB97M-V, which is the main method. ωB97M(2) is a double hybrid. Its second-order term can fail badly for a partly filled d shell, above all in the first row.", "thermal_terms": "An ideal gas at 1 bar, of rigid rotors with PBE0-D3(BJ)'s unscaled harmonic vibrations. The entropy of modes under about 100 cm⁻¹ is damped by Grimme's formula. Only one conformer counts, so entropies and free energies of floppy molecules are rough. All the methods share these terms, and the spin–orbit shift.", "charges_and_bond_orders": "Intrinsic charges and spin populations come from the DFT code's own form of intrinsic atomic orbitals, and bond orders are Wiberg–Mayer indices in similar orbitals.", "spin_orbit_coupling": "Only degenerate radicals' first-order lowering is counted, from their PBE0 orbitals, or for a free atom from the DFT code's built-in PBE atom."}, "check_against_measurements": "This reaction counts as unchecked, as the check had too few cases like it. On 30 measured transition metals' bond enthalpies (nearly all to F, Cl or methyl, and none of them to Zr or Hf), ωB97M-V is off by a mean of 18 kJ/mol (4.8%), and passes the marks that were set beforehand.", "check_of_the_search": "Of 139 random reactions that were searched again, with 2.5 times the effort and other random starts, 0 of 263 species and 2 of 32 saddles came out over 4 kJ/mol lower. The largest fall in a barrier was 41 kJ/mol (13%). The reaction enthalpies moved by a mean of 0.1 kJ/mol (0.04%). That leaves out 1 whose repeat hadn't ended.", "doubts": ["Some of these results are doubtful; see the notes after them."], "products_less_reactants": {"enthalpy_at_298_K_kJ_per_mol": {"ωB97M-V": 472.5, "PBE0-D3(BJ)": 413.9, "r²SCAN-D4": 401.1, "ωB97M(2)": 478.0}, "agreement": "The 4 values agree on its sign. They span 77 kJ/mol, or 16% of ωB97M-V's.", "its_parts_kJ_per_mol": {"ωB97M-V electronic energy": 489.4, "spin–orbit shift": 0.0, "PBE0-D3(BJ) zero-point energy": -18.7, "heating to 298 K": 1.7}, "PBE0-D3(BJ)_entropy_at_298_K_J_per_mol_K": 230, "ωB97M-V_Gibbs_energy_at_1_bar_kJ_per_mol": {"298 K": 404, "500 K": 356, "700 K": 309}, "D3(BJ)_dispersion's_part_of_PBE0's_value_kJ_per_mol": 41.7}, "the_broken_bond_in_PBE0-D3(BJ)": {"ligand": "acnac", "binds": "by 2 of its 2 possible donor atoms", "distances_Å": {"Sc–N": 2.257, "Sc–O": 2.075}, "sum_of_those_bonds'_orders": 0.81, "ligand's_intrinsic_charge_e": -0.5, "ligand's_Bader_charge_e": -0.73, "electronic_energy_to_part_the_unrelaxed_fragments_kJ_per_mol": 578, "their_relaxation_afterwards_kJ_per_mol": {"the rest": -90, "the ligand": -57}}, "ceilings_on_the_rate": {"method": "A rough ceiling, as no path was searched: the equilibrium constant, times the rate at which the two products would rejoin if every collision of hard spheres 5 Å across did so, and at most kT/h. A barrier to rejoining, a change of spin or the need to line up makes the real rate lower, perhaps by powers of ten. It's the forward rate alone, in the high-pressure limit, so a small molecule at a reactor's pressure can be far slower, and a surface far faster. The rates aren't checked against measurements, and an error of 10 kJ/mol changes one 8-fold at 300 °C. The methods share their entropies, whose error can be tenfold too, and isn't in the spread.", "200 °C": {"log10_of_the_rate_per_s": {"ωB97M-V": -30.4, "PBE0-D3(BJ)": -23.9, "r²SCAN-D4": -22.5, "ωB97M(2)": -31.0}, "spread_across_methods_in_powers_of_ten": 8.5, "in_ωB97M-V": {"set_by": "the products' parting", "ΔH_kJ_per_mol": 471, "log10_of_the_prefactor_of_exp(−ΔH/RT)_per_s": 21.6}}, "300 °C": {"log10_of_the_rate_per_s": {"ωB97M-V": -21.3, "PBE0-D3(BJ)": -16.0, "r²SCAN-D4": -14.8, "ωB97M(2)": -21.8}, "spread_across_methods_in_powers_of_ten": 7.0, "in_ωB97M-V": {"set_by": "the products' parting", "ΔH_kJ_per_mol": 470, "log10_of_the_prefactor_of_exp(−ΔH/RT)_per_s": 21.6}}, "400 °C": {"log10_of_the_rate_per_s": {"ωB97M-V": -14.9, "PBE0-D3(BJ)": -10.4, "r²SCAN-D4": -9.4, "ωB97M(2)": -15.3}, "spread_across_methods_in_powers_of_ten": 6.0, "in_ωB97M-V": {"set_by": "the products' parting", "ΔH_kJ_per_mol": 470, "log10_of_the_prefactor_of_exp(−ΔH/RT)_per_s": 21.5}}}, "species": [{"species": "Sc(acnac)3", "name": "tris(4-methylamino-3-penten-2-onato)scandium", "formula": "C18H30N3O3Sc", "spin": "singlet", "starts_relaxed": {"by the learned potential": 32, "by DFT, until clearly higher": 2}, "in_PBE0-D3(BJ)": {"bonds_to_the_centre": [{"ligand": "acnac", "count": 1, "binds": "by 2 of its 2 possible donor atoms", "distances_Å": {"Sc–N": 2.232, "Sc–O": 2.057}, "sum_of_those_bonds'_orders": 0.85, "ligand's_intrinsic_charge_e": -0.47}, {"ligand": "acnac", "count": 1, "binds": "by 2 of its 2 possible donor atoms", "distances_Å": {"Sc–N": 2.229, "Sc–O": 2.045}, "sum_of_those_bonds'_orders": 0.88, "ligand's_intrinsic_charge_e": -0.45}, {"ligand": "acnac", "count": 1, "binds": "by 2 of its 2 possible donor atoms", "distances_Å": {"Sc–N": 2.257, "Sc–O": 2.075}, "sum_of_those_bonds'_orders": 0.81, "ligand's_intrinsic_charge_e": -0.5}], "angles_degrees": {"N–Sc–N": [90, 96, 169], "N–Sc–O": [79, 82, 89, 90, 91, 94, 99, 164], "O–Sc–O": [87, 104, 169]}, "centre's_charge_e": {"intrinsic": 1.41, "Bader": 2.16}, "dipole_moment_D": 2.04, "highest_filled_level_eV": -5.68, "orbital_gap_eV": 4.77, "zero_point_energy_kJ_per_mol": 1208.8, "entropy_at_298_K_J_per_mol_K": 790, "strongest_harmonic_infrared_bands_[cm⁻¹,km/mol]": [[1460, 314], [1524, 241], [1576, 1476], [1651, 981], [3011, 172]], "atoms_Å": "Sc 0.000 0.000 0.000; C 0.957 0.355 4.489; C 0.224 0.087 3.205; N 0.809 0.302 2.058; C 2.186 0.762 2.064; C -1.101 -0.412 3.334; C -1.922 -0.803 2.297; C -3.282 -1.361 2.584; O -1.608 -0.722 1.062; H 0.327 0.157 5.352; H 1.298 1.391 4.533; H 1.848 -0.274 4.558; H 2.852 0.051 2.564; H 2.294 1.732 2.562; H 2.532 0.880 1.039; H -1.479 -0.535 4.339; H -4.037 -0.741 2.095; H -3.359 -2.360 2.149; H -3.497 -1.415 3.650; C -0.986 -1.410 -4.206; C -0.354 -1.268 -2.849; N -0.988 -0.659 -1.886; C -2.346 -0.214 -2.113; C 0.930 -1.857 -2.689; C 1.575 -2.067 -1.486; C 2.853 -2.848 -1.449; O 1.148 -1.655 -0.353; H -1.356 -0.447 -4.565; H -1.843 -2.087 -4.161; H -0.277 -1.809 -4.928; H -2.374 0.691 -2.731; H -2.803 0.021 -1.153; H -2.964 -0.975 -2.598; H 1.382 -2.284 -3.573; H 2.740 -3.692 -0.765; H 3.646 -2.213 -1.047; H 3.150 -3.214 -2.430; C -1.826 3.982 -1.359; C -0.897 2.813 -1.187; N -1.024 2.004 -0.168; C -1.997 2.335 0.853; C 0.119 2.671 -2.168; C 1.237 1.872 -2.030; C 2.334 1.931 -3.049; O 1.430 1.067 -1.058; H -1.625 4.747 -0.603; H -1.699 4.438 -2.338; H -2.869 3.681 -1.238; H -1.994 3.397 1.111; H -1.776 1.774 1.760; H -3.016 2.068 0.547; H 0.083 3.341 -3.016; H 3.273 2.188 -2.555; H 2.134 2.649 -3.843; H 2.461 0.934 -3.480"}}, {"species": "Sc(acnac)2", "name": "bis(4-methylamino-3-penten-2-onato)scandium", "formula": "C12H20N2O2Sc", "spin": "doublet", "⟨S²⟩_in_ωB97M-V": 0.769, "starts_relaxed": {"by the learned potential": 32, "by DFT, until clearly higher": 2}, "in_PBE0-D3(BJ)": {"bonds_to_the_centre": [{"ligand": "acnac", "count": 2, "binds": "by 2 of its 2 possible donor atoms", "distances_Å": {"Sc–N": 2.091, "Sc–O": 1.982}, "sum_of_those_bonds'_orders": 1.2, "ligand's_intrinsic_charge_e": -0.64}], "angles_degrees": {"N–Sc–N": [108], "N–Sc–O": [89, 120], "O–Sc–O": [131]}, "centre's_charge_e": {"intrinsic": 1.29, "Bader": 1.95}, "centre's_intrinsic_spin_population": 0.38, "dipole_moment_D": 2.34, "highest_filled_level_eV": -3.09, "orbital_gap_eV": 1.85, "zero_point_energy_kJ_per_mol": 799.0, "entropy_at_298_K_J_per_mol_K": 616, "strongest_harmonic_infrared_bands_[cm⁻¹,km/mol]": [[847, 463], [1296, 508], [1372, 892], [1570, 322], [3037, 309]], "atoms_Å": "Sc 0.000 0.000 0.000; C -3.495 -1.530 -2.311; C -2.551 -0.608 -1.600; N -1.424 -1.092 -1.073; C -1.137 -2.506 -1.201; C -2.909 0.758 -1.524; C -2.206 1.791 -0.932; C -2.731 3.190 -0.960; O -1.066 1.640 -0.320; H -3.847 -2.329 -1.651; H -3.010 -2.018 -3.162; H -4.363 -0.989 -2.680; H -1.899 -3.134 -0.726; H -0.186 -2.729 -0.709; H -1.044 -2.824 -2.245; H -3.844 1.028 -1.994; H -2.009 3.848 -1.451; H -3.685 3.261 -1.480; H -2.853 3.561 0.061; C 1.148 -1.920 3.858; C 1.222 -1.344 2.476; N 0.132 -0.807 1.924; C -1.104 -0.791 2.678; C 2.470 -1.399 1.814; C 2.787 -0.934 0.551; C 4.174 -1.066 0.011; O 1.933 -0.363 -0.251; H 0.844 -1.165 4.589; H 0.411 -2.727 3.916; H 2.112 -2.319 4.165; H -1.452 -1.797 2.937; H -1.890 -0.325 2.077; H -1.023 -0.216 3.607; H 3.279 -1.855 2.368; H 4.846 -1.552 0.717; H 4.571 -0.077 -0.236; H 4.157 -1.641 -0.919"}}, {"species": "acnac", "name": "the neutral radical of the 4-methylamino-3-penten-2-onato ligand", "formula": "C6H10NO", "smiles": "C[N]C(C)=CC(C)=O", "spin": "doublet", "⟨S²⟩_in_ωB97M-V": 0.788}], "notes_on_the_results": {"doubts": ["Without the double hybrid the functionals' values of the reaction energy still span 71 kJ/mol, and no CCSD(T) decides between them."]}, "run_times": ["search over shapes, conformers and spins, with the learned potential OrbMol-v2, 3 runs (18 to 55 atoms): 53 to 732 s each on 4 vCPUs (AMD EPYC, Intel Xeon).", "PBE0-D3(BJ) relaxations and vibrations, in the DFT code (55 atoms): 1,155 s on 32 vCPUs (AMD EPYC).", "single points in four functionals, with PBE0's charges and bond orders, in the DFT code (55 atoms): 491 s on 32 vCPUs (AMD EPYC).", "PBE0-D3(BJ) relaxations and vibrations, in the DFT code (37 atoms): 1,572 s on 16 vCPUs (AMD EPYC).", "single points in four functionals, with PBE0's charges and bond orders, in the DFT code (37 atoms): 518 s on 16 vCPUs (AMD EPYC).", "PBE0-D3(BJ) relaxations and vibrations, in the DFT code (18 atoms): 93 s on 8 vCPUs (AMD EPYC).", "single points in four functionals, with PBE0's charges and bond orders, in the DFT code (18 atoms): 47 s on 8 vCPUs (AMD EPYC).", "PBE0-D3(BJ) single points of the two unrelaxed fragments, in the DFT code (37 atoms): 39 s on 16 vCPUs (AMD EPYC)."]}